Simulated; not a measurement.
{"formula": "Sr3NiP2", "space_group": "Pnma", "property": "Bader charges", "method": {"name": "r²SCAN+rVV10, with Bader's analysis of the density", "program": "our DFT code", "known_error": "In our tests on over 100 crystals, our DFT code's and VASP's mean charges of an element differed by 0.01 e in the median, and by about 0.3 e at most, in perchlorates, where our DFT code's match a calculation with all the electrons."}, "notes": ["Sites are numbered by element in the order of the structure's list, and are given only where an element's atoms differ by 0.05 e or more.", "A Bader charge is not an oxidation state: in a salt it's usually smaller, and in an alloy it also counts how the atoms share the space.", "Our own script averages the atoms' charges, and gives any maximum of the density on a bond between two like atoms of a non-metal or metalloid to those atoms."], "caution": "The crystal's structure or ground state is in some doubt; see the notes after the results.", "values": {"mean_charges_e": {"Sr": 1.31, "Ni": -0.41, "P": -1.76}, "charges_of_unlike_sites_e": {"Sr1": 1.34, "Sr2": 1.29, "Sr3": 1.32, "P1": -1.88, "P2": -1.65}, "mean_basin_volumes_Å3": {"Sr": 20.5, "Ni": 18.9, "P": 34.1}}, "structure": {"cell": {"a": 11.722, "b": 4.246, "c": 11.942}, "sites": [["Sr", "4c", 0.061, 0.25, 0.1228], ["Sr", "4c", 0.2071, 0.25, 0.8039], ["Sr", "4c", 0.3809, 0.25, 0.0538], ["Ni", "4c", 0.1258, 0.25, 0.3613], ["P", "4c", 0.2983, 0.25, 0.4817], ["P", "4c", 0.4634, 0.25, 0.8166]], "relaxed_in": "r²SCAN+rVV10", "starting_structure": "a calculated one from the Alexandria database"}, "ground_state": {"method": "r²SCAN+rVV10", "program": "our DFT code", "energy_above_hull_meV_per_atom": 81, "magnetic_order": "none"}, "notes_on_the_results": {"notes": ["The remaining notes are on the crystal's structure and ground state.", "In r²SCAN+rVV10, a gap as narrow as this crystal's is often half the real one, or less."]}, "run_times": {"this_property": ["Our DFT code, r²SCAN+rVV10 single point with Bader charges (24 atoms, 144 k-points): 43 s on 16 vCPUs (Intel Xeon)."]}}